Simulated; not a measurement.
{"formula": "Eu", "space_group": "P6_3/mmc", "property": "magnetic moments under pressure", "method": {"name": "r²SCAN, from cells of slightly less and more volume with the shape and atoms relaxed, at 0 K", "program": "dft", "known_error": "In our tests of r²SCAN on three strongly magnetic metals, the net moment's fall with pressure was within 12% of the measured one in two of them, but three times too small in YFe₂, and in 29 crystals whose d ln m/d ln V was 1 or more, another meta-GGA found no magnetic order in half, and typically differed by a factor of two in the rest."}, "notes": ["The remaining notes are on the crystal's structure and ground state.", "r²SCAN puts Eu's filled 4f levels too high, which narrows the gap of a compound of divalent Eu or closes it, and its volume can be 5% too small.", "r²SCAN can choose the wrong magnetic order in a metal."], "caution": "The crystal's structure or ground state is in some doubt; see the notes after the results.", "values": {"log_moment_slope_with_log_volume": -0.02, "hydrostatic_bulk_modulus_GPa": 13.7}, "measured": ["Measured on Eu (Im-3m): bulk modulus 8.3 GPa.", "Measured on Eu (Im-3m): bulk modulus 10.9 GPa (give or take 0.6, at room temperature, by x-ray diffraction under pressure, on a polycrystal).", "Measured on Eu (bcc, Im-3m): bulk modulus 8.3 GPa (300 K)."], "structure": {"cell": {"a": 3.942, "c": 6.344}, "sites": [["Eu", "2c", "1/3", "2/3", 0.25]], "relaxed_in": "r²SCAN", "starting_structure": "a calculated one from the Materials Project"}, "ground_state": {"method": "r²SCAN", "program": "dft", "energy_above_hull_meV_per_atom": 7, "magnetic_order": "antiferromagnetic"}, "notes_on_the_results": {"notes": ["With 2% less and more volume (steps of 0.02 in ln V), and the shape and atoms relaxed, in the same magnetic order, the pressure changes by +0.29 and −0.26 GPa, which is a bulk modulus of 13.7 GPa. Each 1% of volume changes a by 0.35% and c by 0.30%.", "The integral of the spin density's size, which is 7.93 μB per atom, changes by +0.04% when squeezed and by −0.04% when stretched, so d ln m/d ln V is −0.02.", "The remaining notes are on the crystal's structure and ground state.", "In its magnetic order, a distortion shifts atoms by up to 0.08 Å, which is averaged out in the structure that is given.", "r²SCAN puts another form of this element lower, and its energy above the hull is measured from that."]}, "run_times": {"this_property": ["r²SCAN relaxation in a fixed cell, 5 runs (4 atoms, 1,734 k-points, spin-polarised): from 16 s (2 steps) to 35 s (3 steps) on 16 vCPUs (AMD EPYC), summing to 2.1 min."]}}